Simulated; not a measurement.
{"film": "amorphous In–Zn oxide (In:Zn = 1:3)", "defect": "an oxygen vacancy", "series": "Oxygen vacancies in amorphous In–Zn oxide (In:Zn = 1:3), from site to site", "method": "Plane-wave PAW DFT in our DFT code, at the one k-point (¼, ¼, ¼) and at the film's own fixed lattice. r²SCAN found the structures, with the middle of a smooth cutoff at 330 eV in the searches and then at 540 eV. HSE06, DD-PBE0 and HISS are single points at those structures, at 510 eV. DD-PBE0 has 1/ε∞ = 0.252 of exact exchange, by the film's calculated ε∞, and HISS is a double range-separated hybrid. An even number of electrons was relaxed without spin, and then tested for a lower magnetic state in r²SCAN, but in the hybrids only at saddles with a narrow gap. \"HSE06, relaxed\" is no single point, but has each structure converged again in HSE06. At each charge DFT relaxed starting structures about the site, and for a full shell that stayed there a learned potential proposed more. The lowest form at the site was taken, which needn't be the lowest in the cell. Where hops were searched, it then settled, step by step, into any lower minimum that it reaches with its electrons kept, either over less than 0.2 eV or, if that minimum is no hop away, by a way no higher than its lowest hop. Values are for the settled form unless they say otherwise. A vacancy lies at that O site of the perfect film which is left over when all O are matched to those by the least movement, so it can move while trapped electrons stay on some of the same metals. An ionised one often settles at another site, and its main level then includes that move. Annealing, which wasn't done, would let an ionised one find lower sites and the glass close up further about it, and so raise its levels. A formation energy has the Fermi level at the conduction edge, counts O from ½O₂ and H from ½H₂ at rest, and has Kumagai and Oba's correction for a charge's images. A level (q/q′) is the Fermi level at which those charges tie. Levels are counted from the same method's conduction edge in the perfect cell, with its atoms at rest, so a negative one is in the gap and a positive one in the band. That edge is at Γ, from a 2×2×2 mesh. Electrons that spread over more than a quarter of the atoms are the band's, and give no value. Atoms' shares and charges, lengths and harmonic wavenumbers are r²SCAN's. A free energy adds the ideal gas and three modes for each atom that comes or goes, and no other change in the film's vibrations or edges. To see whether the glass itself had relaxed, each full shell's form was undone, with any missing O put back in the best of up to 25 holes. A form one hop away wasn't, and may include such a gain. It's the end of one of the lowest few hops, and others may end lower. In, Ga and Zn count as bonded to O within 2.65, 2.35 and 2.5 Å, and to H within 2.45, 2.2 and 2.25. A bond to O is broken or made if it passes that by 0.15 Å on both sides. Coordinates are in Å from the O, the vacant site, the H or the middle of two H.", "film's_making": "The film is modelled by 7 cubic, periodic and stoichiometric cells of 153 atoms, with no surface and no hydrogen of their own. A learned potential cooled each from a melt, at 30 K/ps from 1,900 to 700 K, at no pressure. Most compositions were cooled more slowly, but those like this one then tend to crystallise. 3 more of this film's cells were dropped for beginning to crystallise. r²SCAN relaxed the cells to zero pressure, though a cube keeps a shear stress of about 1 GPa, and aged them: it put a vacancy (neutral, and +2) or a proton at each O, or a hydride beside each metal atom, relaxed, undid that and relaxed again, and kept any form that was over 0.04 eV lower with no O–O or metal–metal bond. A wider search can still find lower ones. A sputtered or ALD film isn't made so, and its structure may differ.", "known_errors": "At 34 sites r²SCAN's search was repeated with twice the effort and another seed. Of their 60 forms, 49 kept their energy within 0.05 eV. Seven came out lower, by up to 0.4 eV (about 30% of r²SCAN's gap), and four higher, by up to 0.75. Forms in five compositions were relaxed again in cells eight times as large, in r²SCAN at the lower cutoff and with no new search. Some bare vacancies then gave their electrons to the band, and fell by 0.4 to 1.5 eV (30% of r²SCAN's gap or more), so the small cell can hold forms that a film wouldn't. They were all three neutral ones whose filled level lay within 0.3 eV of the conduction edge, three of 13 from there to 0.7, and seven of nine at +1 within 0.6, but none of 13 deeper forms. With electrons kept at the defect, 39 levels moved by 0.05 eV (root mean square; 4% of that gap), and 81 formation energies by 0.06, but 20 others, in which more than five atoms move over 0.5 Å, by 0.18 (15%). At the same structures, 16 r²SCAN levels differed in VASP by 0.04 eV, and 40 formation energies by 0.07 (root mean squares; 3 and 5% of the gap). From each method's conduction edge, 29 levels lay on average 0.57 eV higher in r²SCAN than in the RPA with G₀W₀'s edge, and 0.40 higher in HSE06 (19 and 14% of G₀W₀'s gap). DD-PBE0's and HISS's differed from the RPA's by 2 and 5% of it (root mean squares), though their gaps are 17% wider. Where the ionised vacancy barely stays at its site, how far it settles depends on the search. ", "lab_check": "We found no measured thermodynamic level or formation energy of this defect in an amorphous film, so those and their trends with composition are unchecked. In crystalline ZnO, each method makes the vacancy deep, with no stable +1 charge, as is observed. Its filled level's depth there was 32% (1.0 eV) less than its absorption peak's energy in HSE06, which misses our bar of 0.8 eV, and 9 to 11% less in DD-PBE0 and HISS. With no bar set, 53 neutral vacancies' filled levels in amorphous InGaZnO₄ were compared with the mean optical depths of states in two sorts of transistor, which were put down to vacancies only by comparison with DFT. On average HSE06's were 17 and 31% too shallow, DD-PBE0's 36 and 13% too deep, and HISS's within 15%. HSE06's gap of amorphous InGaZnO₄ is 21% under measured ones, and DD-PBE0's and HISS's are 8 to 9% over.", "cell": {"atoms": "In18 Zn54 O81", "side_Å": 12.42, "film's_density_g/cm³": 6.03}, "site": "cell 7, site 129 (InZn3), an O that was chosen at random, apart from its cell's others, but its defect then led to a lower form of the cell, in which it needn't be a typical one", "that_O_in_the_perfect_film": {"its_metals_(and_how_many_O_each_has)": "Zn at 1.94 Å (4 O), Zn at 1.97 Å (4 O), Zn at 2.00 Å (4 O), In at 2.27 Å (6 O)", "Bader_charge_e": -1.29, "electron's_potential_energy_over_the_mean_at_O_eV": 0.05, "atoms_within_3.5_Å_xyz": "O 0.00 0.00 0.00; Zn -0.30 0.40 1.88; Zn -1.29 -1.29 -0.73; Zn 1.60 -1.13 -0.42; In -0.35 2.22 -0.35; O 0.32 2.39 1.81; O 0.82 -0.91 2.77; O 2.08 -0.30 -2.19; O -2.39 1.93 0.13; Zn 0.35 0.11 -3.07; O -0.73 -1.38 -2.68; O -0.30 1.90 -2.44; O 1.93 2.57 -0.38; O -3.13 -0.76 -0.49; O 3.25 -0.14 0.24; O 1.76 -2.78 0.67; O -0.91 -3.22 -0.69; Zn 2.99 1.18 -1.23"}, "cell's_gap_eV": {"r²SCAN": 0.95, "HSE06": 2.06, "DD-PBE0": 2.77, "HISS": 2.94, "HSE06, relaxed": 2.09}, "calculated_static_permittivity_in_the_correction": 13.3, "charges": [{"charge": "+2", "starting_structures": "29, of which 3 went to another place or bonding", "film's_change": {"furthest_move": "O by 1.05 Å", "move_over_0.5_Å": "1 O and 3 Zn", "bonds_broken": "2 Zn–O", "bonds_made": "2 Zn–O"}, "atoms_within_3.5_Å_xyz": "Zn -1.48 -1.41 -0.92; Zn -0.13 0.53 2.35; Zn 1.71 -1.62 -0.60; In -0.36 2.61 -0.27; O -0.05 -2.59 -0.70; O 0.31 2.31 1.78; O 1.97 -0.37 -2.19; O -2.29 1.89 0.11; O 0.77 -1.05 2.69; O -0.26 1.98 -2.31; Zn 0.30 0.18 -3.08; O 3.12 -0.36 0.17; O -0.88 -1.26 -2.79; O 1.94 2.57 -0.33; O -3.13 -0.76 -0.46; Zn 2.88 1.08 -1.18", "formation_energy_eV": {"r²SCAN": 3.2, "HSE06": 3.45, "DD-PBE0": 4.09, "HISS": 4.47, "HSE06, relaxed": 3.5}, "of_which_the_images'_correction_in_r²SCAN_eV": 0.39, "a_lower_form_one_hop_away": {"hop": "the vacancy moves", "barrier_in_r²SCAN_eV": 0.5, "formation_energy_eV": {"r²SCAN": 1.99, "HSE06": 2.12, "DD-PBE0": 2.76, "HISS": 2.98, "HSE06, relaxed": 2.16}}}, {"charge": "+1", "starting_structures": "5, of which 3 gave electrons to the conduction band", "trapped_electrons": {"of_the_highest_filled_level": "Zn with 3 O has 15% (and gains 0.24 e), Zn with 3 O has 15% (and gains 0.25 e), Zn with 3 O has 6% (and gains 0.10 e)", "closest_of_those_metals": "Zn–Zn at 3.13 Å, against 3.26 in the perfect film"}, "film's_change": {"furthest_move": "Zn by 0.71 Å", "move_over_0.5_Å": "1 Zn", "bonds_broken": "1 Zn–O", "bonds_made": "1 Zn–O"}, "trapped_electrons'_Kohn–Sham_level_eV": {"r²SCAN": -0.14, "HSE06": -0.59, "DD-PBE0": -1.24, "HISS": -1.02, "HSE06, relaxed": -0.65}, "formation_energy_eV": {"r²SCAN": 3.82, "HSE06": 3.95, "DD-PBE0": 4.29, "HISS": 4.81, "HSE06, relaxed": 3.98}, "of_which_the_images'_correction_in_r²SCAN_eV": 0.12}, {"charge": "0", "starting_structures": "39, of which 7 gave electrons to the conduction band", "trapped_electrons": {"of_the_highest_filled_level": "Zn with 3 O has 15% (and gains 0.43 e), Zn with 3 O has 13% (and gains 0.40 e), Zn with 3 O has 11% (and gains 0.32 e)", "closest_of_those_metals": "Zn–Zn at 2.57 Å, against 2.91 in the perfect film"}, "film's_change": {"furthest_move": "Zn by 0.69 Å", "move_over_0.5_Å": "1 Zn and 1 O", "bonds_broken": "1 In–O and 1 Zn–O", "bonds_made": "2 Zn–O"}, "atoms_within_3.5_Å_xyz": "Zn -0.30 0.19 1.51; Zn -1.16 -1.21 -0.57; Zn 1.39 -1.08 -0.30; In -0.43 2.51 -0.29; O 0.46 2.11 1.66; O 1.96 -0.33 -2.11; O 0.79 -0.95 2.75; O -0.47 1.88 -2.32; O -0.80 -1.34 -2.62; Zn 0.29 0.14 -3.05; O -2.39 1.96 0.17; O 3.15 -0.18 0.28; O -3.07 -0.74 -0.45; O 1.78 2.60 -0.89; O -1.71 0.93 2.78; O 1.74 -2.82 0.72; Zn 2.99 1.12 -1.18; O -0.95 -3.20 -0.68", "trapped_electrons'_Kohn–Sham_level_eV": {"r²SCAN": -0.46, "HSE06": -1.1, "DD-PBE0": -1.77, "HISS": -1.62, "HSE06, relaxed": -1.09}, "formation_energy_eV": {"r²SCAN": 3.75, "HSE06": 3.59, "DD-PBE0": 3.61, "HISS": 4.1, "HSE06, relaxed": 3.58}}], "level_(+2/0)_from_the_conduction_edge_eV": {"r²SCAN": 0.28, "HSE06": 0.07, "DD-PBE0": -0.24, "HISS": -0.19, "HSE06, relaxed": 0.04}, "that_level_with_the_lower_forms_one_hop_away_eV": {"r²SCAN": 0.88, "HSE06": 0.74, "DD-PBE0": 0.43, "HISS": 0.56, "HSE06, relaxed": 0.71}, "stable_charge_at_the_conduction_edge,_before_any_hop": {"r²SCAN": "+2", "HSE06": "+2", "DD-PBE0": "0", "HISS": "0", "HSE06, relaxed": "+2"}, "those_methods_agree_on_it": false, "levels_with_every_charge_at_the_chosen_site_eV": {"(+2/+1)": {"r²SCAN": 0.63, "HSE06": 0.5, "DD-PBE0": 0.2, "HISS": 0.34, "HSE06, relaxed": 0.48}, "(+1/0)": {"r²SCAN": -0.07, "HSE06": -0.36, "DD-PBE0": -0.68, "HISS": -0.72, "HSE06, relaxed": -0.4}}, "correlation_energy_U_there,_the_second_electron's_level_less_the_first's_eV": {"r²SCAN": -0.7, "HSE06": -0.86, "DD-PBE0": -0.88, "HISS": -1.05, "HSE06, relaxed": -0.87}, "notes": ["Adding this defect and undoing it lowered the cell by 0.75 eV in r²SCAN, so the search began again from the lower cell, in which the chosen O may have moved, and all values are counted from that.", "At charge +1, in r²SCAN and HSE06, the highest filled level lies over the conduction edge or within 0.6 eV of it, so in a larger cell the band may take its electrons.", "In DD-PBE0 and HISS, the other charge is the stable one after that hop."], "note_on_the_runs": "A run of rough relaxations has up to four, with the time of all and the steps of the longest.", "run_times": ["rough r²SCAN relaxations of a search, in our DFT code, 93 runs (152 to 153 atoms): 31 to 753 s each on 8 vCPUs (AMD EPYC, Intel Xeon).", "relaxations with a learned potential, and not DFT, 6 runs (152 atoms): 3 to 7 s each on one shared H100.", "r²SCAN relaxation and single point, in our DFT code, 6 runs (152 to 153 atoms): 115 to 661 s each on 8 vCPUs (AMD EPYC, Intel Xeon).", "rough r²SCAN relaxations of a search, in our DFT code, 13 runs (152 to 153 atoms): 103 to 1,139 s each on 4 vCPUs (AMD EPYC, Intel Xeon).", "single points in HSE06, DD-PBE0, HISS, with the search for lower states, in our DFT code, 4 runs (152 to 153 atoms): 37 to 83 s each on one H100.", "HSE06 relaxation and single point, in our DFT code, 3 runs (152 to 153 atoms): 20 to 30 s each on one H100.", "HSE06 relaxation and single point, in our DFT code (152 atoms): 2,125 s on 16 vCPUs (Intel Xeon).", "the molecule O₂ in each method, in our DFT code (2 atoms): 72 s on one H200.", "r²SCAN force constants by finite differences, in our DFT code (153 atoms): 141 s on 8 vCPUs (AMD EPYC).", "rough r²SCAN relaxations of a search, in our DFT code (153 atoms): 7 s on one H200.", "single points in r²SCAN, HSE06, DD-PBE0, HISS, with the search for lower states, in our DFT code (153 atoms): 102 s on one H100.", "single points in HSE06, with the search for lower states, in our DFT code (153 atoms): 34 s on one H100.", "r²SCAN relaxation and single point, in our DFT code (153 atoms): 12 s on one H200."]}